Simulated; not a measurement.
{"material": "amorphous SiO₂/largely crystalline HfO₂ with an oxide layer of 50% C and 50% Ca", "family": "dipole layers between amorphous silica and largely crystalline hafnia", "design": {"dopant": "C", "codopant": "Ca", "share": 50}, "added_cations_1e14_per_cm2": {"C": 3.63, "Ca": 3.63}, "method": "Learned potentials made this structure. NEP89 quenched the two films, and PET-MAD relaxed them, and then, with every mass set to 25 u, melted the middle of the stack at 5000 K, held it at 3200 K for 4.5 ps, cooled it to 1400 K in 9 ps and then to 100 K, and relaxed it. r²SCAN at 500 eV (PAW, Γ point, dipole correction) then relaxed it for up to 12 steps, towards 0.12 eV/Å. Atoms tagged 0 stayed where the potentials put them, and those tagged 2 moved as one body. The undoped stacks' and crystalline oxides' values were calculated beforehand in the DFT code, with the same PAW files. A threshold shift is the vacuum step of a blank, which is the same stack with a layer of HfO₂, less this stack's. In trials with C alone, no chain of bonds joined the silica to the hafnia in 12 of 16 cells. The shift of such a cell is that of two separate faces with the oxide between them, and not of a bonded gate stack. About half of the carbon was free CO₂.", "check_against_measurements": "This method missed its check: for six elements, differences between mean shifts were 0.32 V off, where 0.25 was allowed and predicting no change gives 0.44. That supports a large change's direction, and not its size. The other quantities are unchecked. No measured shift was compared for C. No measured shift was compared for Ca.", "limits": "There is no silicon channel, gate metal or fixed charge, and the layer was put at the interface by hand. The potentials have no explicit long-range electrostatics. PET-MAD's energies favour large dipoles more than r²SCAN's do, so it probably exaggerates differences between layers. The slab's free faces can set its gap. The melt's height is fixed by an assumed volume for each oxide, which the added thickness mostly repeats.", "note": "This is one small glass. Its step scatters from glass to glass by 0.6 to 1.2 V, depending on the layer, so only the mean of many is a prediction. A state's shares are as the DFT code divides it among the atoms, and another division would give other shares.", "zero_of_the_shifts": "The blank only adds HfO₂ to HfO₂, which should shift nothing, yet its vacuum step lies 0.26 ± 0.05 V from that of the stack with no layer, for an unknown cause. So the zero of these shifts is unsure by about that much, and those from the blank were mostly more negative than the measured ones.", "threshold_shift_of_all_cells_V": {"mean": -0.777, "standard_error": 0.092, "cells": 124, "mean_from_the_stack_with_no_layer": -0.517}, "r2SCAN": {"vacuum_step_hafnia_less_silica_eV": 0.096, "slab_gap_eV": 3.867, "highest_filled_state_shares": {"O": 0.95, "Si": 0.0, "Hf": 0.02, "Ca": 0.01, "C": 0.02}, "lowest_empty_state_shares": {"O": 0.67, "Si": 0.29, "Hf": 0.0, "Ca": 0.03, "C": 0.01}, "threshold_shift_V": -1.484, "largest_force_left_eV_per_angstrom": 0.613, "dopants": {"C": {"effective_coordination_number": 2.95, "oxygen_bond_angstrom": 1.287, "share_of_its_oxygens_on_Si": 0.08, "share_of_its_oxygens_on_Hf": 0.42}, "Ca": {"effective_coordination_number": 4.68, "oxygen_bond_angstrom": 2.337, "share_of_its_oxygens_on_Si": 0.27, "share_of_its_oxygens_on_Hf": 0.33}}, "Si_O_Si_bridges": 45, "oxygens_on_one_Si": 5, "O_O_bonds": 0}, "structure_from_the_learned_potentials": {"cell_angstrom": [10.5, 10.5, 29.0], "elements": "O O O Si O O Si Si O O O O O O Si O O Si Si O O O Si O O Si Si Si Si O O O Si Si O O O O O O O O O Si O Si O O O O O O Si Si Si O Si O Si O Si O O Si O Si Si O O O O O O O Hf O O O Hf O O O Hf O O O O Hf Hf Hf O Hf Hf Hf O Hf Hf O Hf O Hf Hf O O O Hf Hf O O O O O Hf O O O Hf O O O Hf Hf O Hf O Hf Hf O O O O O O O O O Hf O O O O O O O Ca Ca O O O C O C O C Ca O Ca O C O O O O O", "tags": "00101011101100111000011000001111010101111000110011001100011111110000110021212221121112122211212111211121221221111212221222212111111222112222121211111111111111111111", "positions_angstrom": [[1.993, 1.491, 8.612], [4.124, 2.274, 7.215], [3.71, 7.776, 10.275], [9.264, 4.665, 5.69], [9.02, 8.81, 9.62], [5.684, 2.677, 5.183], [4.825, 10.451, 9.219], [3.748, 4.138, 10.839], [8.189, 0.64, 10.094], [8.797, 4.752, 7.245], [9.139, 7.992, 12.08], [0.929, 5.837, 9.57], [2.145, 7.383, 7.675], [10.11, 0.345, 8.367], [6.313, 5.439, 10.183], [1.765, 6.826, 11.922], [3.553, 3.489, 9.4], [0.971, 0.713, 7.604], [4.201, 2.12, 5.609], [4.209, 0.537, 5.247], [8.827, 8.846, 5.7], [4.591, 3.091, 11.728], [8.737, 10.224, 8.903], [0.707, 1.694, 6.321], [6.186, 9.282, 5.679], [2.077, 8.446, 6.442], [9.853, 7.606, 6.01], [4.667, 9.713, 6.067], [5.468, 1.836, 11.273], [5.598, 7.932, 12.246], [7.234, 4.948, 11.341], [6.609, 4.68, 8.759], [0.854, 7.152, 8.639], [8.402, 2.121, 10.74], [7.365, 2.613, 7.314], [4.716, 5.379, 10.624], [4.688, 10.034, 7.656], [3.36, 10.43, 9.956], [10.259, 5.049, 11.901], [0.97, 8.291, 10.025], [2.601, 9.299, 12.119], [10.065, 7.369, 7.636], [2.804, 2.816, 5.036], [7.881, 3.848, 8.232], [5.422, 1.418, 9.68], [0.365, 1.045, 12.143], [1.689, 9.894, 7.047], [1.978, 3.761, 7.313], [0.308, 0.953, 13.78], [6.332, 7.026, 9.808], [3.549, 8.567, 5.766], [7.71, 10.076, 7.703], [2.378, 8.048, 11.114], [3.142, 0.23, 11.54], [2.926, 2.761, 8.182], [8.186, 3.61, 5.017], [1.425, 3.113, 5.927], [5.754, 9.422, 10.066], [9.935, 8.728, 10.947], [10.489, 10.146, 11.443], [5.324, 7.943, 10.67], [9.769, 2.116, 11.618], [4.652, 0.63, 12.09], [1.083, 5.465, 11.232], [9.304, 6.249, 5.274], [7.235, 2.443, 5.692], [7.643, 9.903, 6.093], [7.726, 0.898, 5.401], [8.596, 3.175, 9.535], [1.949, 1.304, 11.822], [0.268, 4.088, 5.357], [0.856, 7.983, 5.458], [8.346, 4.827, 23.93], [6.944, 5.014, 19.384], [1.801, 3.074, 23.554], [1.626, 1.357, 20.129], [8.343, 1.328, 23.926], [0.33, 10.075, 22.169], [9.716, 8.324, 22.456], [1.698, 8.382, 20.246], [4.1, 10.169, 18.396], [0.328, 3.076, 22.167], [0.583, 5.109, 18.277], [9.586, 6.621, 18.311], [6.65, 10.193, 18.416], [3.053, 10.082, 21.971], [1.641, 6.896, 18.283], [1.802, 10.075, 23.556], [1.802, 6.574, 23.55], [7.053, 6.574, 23.558], [3.105, 6.1, 15.322], [0.141, 1.301, 18.666], [4.468, 8.327, 22.453], [2.753, 10.143, 19.893], [3.096, 8.327, 23.922], [8.058, 10.073, 19.842], [8.265, 6.468, 19.854], [4.232, 8.416, 20.306], [7.049, 3.074, 23.555], [1.369, 10.096, 18.315], [8.004, 3.113, 19.682], [2.671, 3.126, 19.85], [0.653, 1.326, 23.983], [9.091, 2.605, 18.109], [3.096, 4.824, 23.921], [9.716, 1.325, 22.455], [5.371, 8.557, 18.538], [5.905, 8.329, 23.983], [5.578, 3.074, 22.165], [7.023, 8.085, 19.646], [9.455, 1.299, 20.315], [1.271, 5.241, 16.318], [5.389, 1.296, 18.763], [3.055, 6.576, 21.967], [6.485, 2.919, 18.092], [5.58, 6.577, 22.168], [4.463, 1.324, 22.455], [0.655, 4.828, 23.98], [1.141, 3.105, 18.389], [8.304, 10.075, 21.972], [7.051, 10.075, 23.555], [9.714, 4.825, 22.455], [8.346, 8.325, 23.928], [5.15, 4.621, 18.236], [0.655, 8.322, 23.981], [3.011, 6.652, 19.823], [0.301, 8.409, 18.796], [9.407, 10.018, 18.381], [1.712, 5.0, 19.95], [8.62, 0.42, 13.877], [4.03, 2.864, 18.397], [8.303, 6.575, 21.972], [0.33, 6.574, 22.161], [5.904, 4.825, 23.98], [6.918, 1.415, 20.149], [9.42, 4.721, 20.219], [4.467, 4.825, 22.451], [5.902, 1.324, 23.981], [3.049, 3.071, 21.968], [3.095, 1.327, 23.931], [4.2, 4.79, 20.208], [8.3, 3.079, 21.971], [9.467, 8.323, 20.355], [5.582, 10.076, 22.162], [8.491, 5.858, 12.798], [7.722, 2.024, 16.311], [6.91, 6.029, 14.567], [5.852, 0.503, 16.123], [4.171, 1.301, 20.389], [6.822, 5.068, 15.428], [5.974, 9.5, 14.468], [5.755, 9.821, 15.686], [5.961, 5.234, 16.392], [2.576, 5.434, 16.24], [7.154, 9.651, 12.582], [4.604, 6.684, 18.449], [4.979, 7.261, 14.521], [5.39, 8.778, 16.429], [9.66, 0.797, 14.49], [3.254, 4.876, 17.194], [2.296, 4.403, 11.428], [9.72, 1.077, 15.705], [7.03, 2.049, 11.689], [7.524, 4.03, 15.313]]}, "structure_after_r2SCAN": {"cell_angstrom": [10.5, 10.5, 29.0], "elements": "O O O Si O O Si Si O O O O O O Si O O Si Si O O O Si O O Si Si Si Si O O O Si Si O O O O O O O O O Si O Si O O O O O O Si Si Si O Si O Si O Si O O Si O Si Si O O O O O O O Hf O O O Hf O O O Hf O O O O Hf Hf Hf O Hf Hf Hf O Hf Hf O Hf O Hf Hf O O O Hf Hf O O O O O Hf O O O Hf O O O Hf Hf O Hf O Hf Hf O O O O O O O O O Hf O O O O O O O Ca Ca O O O C O C O C Ca O Ca O C O O O O O", "tags": "00101011101100111000011000001111010101111000110011001100011111110000110021212221121112122211212111211121221221111212221222212111111222112222121211111111111111111111", "positions_angstrom": [[1.993, 1.491, 8.612], [4.124, 2.274, 7.215], [3.781, 7.802, 10.252], [9.264, 4.665, 5.69], [9.048, 8.827, 9.644], [5.684, 2.677, 5.183], [4.854, 10.497, 9.195], [3.828, 4.176, 10.809], [8.195, 0.661, 10.082], [8.797, 4.752, 7.245], [9.337, 7.899, 12.056], [0.93, 5.849, 9.566], [2.145, 7.383, 7.675], [10.11, 0.345, 8.367], [6.389, 5.496, 10.202], [1.779, 6.86, 11.862], [3.571, 3.499, 9.387], [0.971, 0.713, 7.604], [4.201, 2.12, 5.609], [4.209, 0.537, 5.247], [8.827, 8.846, 5.7], [4.674, 3.147, 11.699], [8.734, 10.228, 8.91], [0.707, 1.694, 6.321], [6.186, 9.282, 5.679], [2.077, 8.446, 6.442], [9.853, 7.606, 6.01], [4.667, 9.713, 6.067], [5.5, 1.847, 11.275], [5.656, 8.071, 12.186], [7.309, 5.029, 11.372], [6.644, 4.7, 8.786], [0.854, 7.152, 8.639], [8.408, 2.135, 10.727], [7.365, 2.613, 7.314], [4.786, 5.418, 10.582], [4.688, 10.034, 7.656], [3.38, 10.436, 9.903], [10.359, 4.935, 11.885], [1.016, 8.329, 9.984], [2.62, 9.326, 12.074], [10.065, 7.369, 7.636], [2.804, 2.816, 5.036], [7.881, 3.848, 8.232], [5.447, 1.456, 9.668], [0.386, 1.083, 12.125], [1.689, 9.894, 7.047], [1.978, 3.761, 7.313], [0.411, 1.072, 13.772], [6.42, 7.074, 9.806], [3.549, 8.567, 5.766], [7.71, 10.076, 7.703], [2.446, 8.061, 11.08], [3.139, 0.262, 11.474], [2.926, 2.761, 8.182], [8.186, 3.61, 5.017], [1.425, 3.113, 5.927], [5.816, 9.466, 9.963], [10.033, 8.724, 10.918], [10.463, 10.156, 11.501], [5.404, 8.028, 10.617], [9.766, 2.125, 11.619], [4.595, 0.7, 12.039], [1.144, 5.464, 11.223], [9.304, 6.249, 5.274], [7.235, 2.443, 5.692], [7.643, 9.903, 6.093], [7.726, 0.898, 5.401], [8.628, 3.178, 9.514], [1.94, 1.328, 11.724], [0.268, 4.088, 5.357], [0.856, 7.983, 5.458], [8.085, 5.408, 23.257], [6.687, 5.598, 18.729], [1.541, 3.656, 22.881], [1.343, 1.923, 19.414], [8.083, 1.909, 23.252], [0.07, 10.657, 21.495], [9.456, 8.906, 21.782], [1.431, 8.948, 19.559], [3.836, 10.744, 17.772], [0.068, 3.658, 21.493], [0.263, 5.631, 17.688], [9.285, 7.197, 17.627], [6.394, 10.736, 17.81], [2.793, 10.664, 21.297], [1.343, 7.42, 17.631], [1.542, 10.657, 22.883], [1.542, 7.155, 22.876], [6.793, 7.156, 22.884], [2.8, 6.656, 14.684], [-0.116, 1.882, 17.907], [4.208, 8.908, 21.779], [2.468, 10.727, 19.225], [2.836, 8.909, 23.249], [7.828, 10.666, 19.187], [8.004, 7.062, 19.191], [3.948, 8.978, 19.66], [6.789, 3.656, 22.881], [1.102, 10.65, 17.623], [7.743, 3.716, 19.034], [2.423, 3.668, 19.175], [0.393, 1.908, 23.309], [8.866, 3.326, 17.464], [2.836, 5.406, 23.247], [9.456, 1.907, 21.781], [5.106, 9.13, 17.974], [5.645, 8.91, 23.309], [5.318, 3.656, 21.491], [6.758, 8.646, 19.042], [9.19, 1.882, 19.597], [0.997, 5.761, 15.701], [5.142, 1.87, 18.06], [2.794, 7.158, 21.293], [6.248, 3.52, 17.378], [5.32, 7.158, 21.494], [4.203, 1.906, 21.781], [0.395, 5.409, 23.307], [0.921, 3.673, 17.7], [8.044, 10.657, 21.298], [6.791, 10.657, 22.881], [9.454, 5.407, 21.782], [8.086, 8.907, 23.255], [4.885, 5.195, 17.606], [0.395, 8.904, 23.308], [2.721, 7.218, 19.147], [0.035, 8.97, 18.112], [9.129, 10.57, 17.698], [1.458, 5.546, 19.307], [8.714, 0.68, 14.076], [3.793, 3.437, 17.722], [8.042, 7.157, 21.299], [0.07, 7.156, 21.487], [5.644, 5.407, 23.306], [6.652, 2.024, 19.454], [9.19, 5.319, 19.545], [4.207, 5.406, 21.777], [5.642, 1.906, 23.308], [2.789, 3.652, 21.294], [2.835, 1.908, 23.257], [3.956, 5.369, 19.517], [8.04, 3.66, 21.297], [9.215, 8.902, 19.679], [5.322, 10.658, 21.488], [8.674, 5.794, 12.854], [7.574, 2.702, 15.697], [7.133, 7.019, 14.342], [5.561, 1.178, 15.648], [3.899, 1.898, 19.706], [6.875, 5.931, 14.996], [6.04, 10.159, 14.073], [5.572, 10.481, 15.217], [5.817, 5.945, 15.751], [2.288, 5.976, 15.611], [7.594, 9.291, 12.812], [4.334, 7.272, 17.762], [4.794, 7.721, 14.309], [5.079, 9.439, 15.88], [9.791, 1.155, 14.524], [3.018, 5.441, 16.539], [2.395, 4.46, 11.419], [9.876, 1.777, 15.618], [7.058, 2.111, 11.677], [7.6, 4.892, 14.825]]}, "run_times": ["melt and quench of 2 cells with the learned potential PET-MAD, 64 runs (164 atoms): 2,156 to 4,932 s each on 4 vCPUs (AMD EPYC, Intel Xeon).", "r²SCAN relaxation, 125 runs (164 atoms): 141 to 1,114 s each on 16 vCPUs (AMD EPYC, Intel Xeon).", "HSE06 single point, 4 runs (164 atoms): 451 to 696 s each on 16 vCPUs (AMD EPYC)."]}